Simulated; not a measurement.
{"formula": "LiNiAsO4", "space_group": "Pnma", "property": "dielectric response", "method": {"name": "r²SCAN+U (U = 2.4 eV on Ni) finite displacements for the vibrations and the Born charges, by forces and Berry phases, and HSE06 perturbation theory for the electronic permittivity, at 0 K, in its magnetic order", "program": "dft", "known_error": "In our tests of this method on magnetic insulators in which HSE06 gave a value, most of them with a U, the electronic permittivity was typically 5% from the measured one (12 crystals, whose mean errors reached 10%), and the static one typically 7% (15, many measured at room temperature, whose mean errors reached 21%)."}, "notes": ["Perturbation theory here doesn't take r²SCAN with spin, so the electronic permittivity is HSE06's, on the same structure.", "The indices and the reflectance, at normal incidence, hold well below the gap and above the vibrations, and the polarisability is by Clausius and Mossotti's relation. A single permittivity is a mean over directions, and the single index and the reflectance follow from the mean electronic permittivity. The principal indices are listed lowest first, and the birefringence is their spread.", "Tensors have x along a and y in the plane of a and b, and a Born tensor is that of the atom at its site's listed position, with a row for each direction of the field. An element's sites are numbered in the structure's order.", "The listed frequencies are harmonic, at Γ and transverse, with each degenerate set given once. Stability away from Γ wasn't calculated.", "The remaining notes are on the crystal's structure and ground state.", "In our tests on oxides of divalent Mn or Ni, the gap in r²SCAN with a U was mostly too narrow, by up to 1.8 eV.", "r²SCAN+U can choose the wrong magnetic order, or give one to a crystal that really has none."], "structure": {"cell": {"a": 10.294, "b": 5.909, "c": 4.861}, "sites": [["Li", "4a", 0, 0, 0], ["Ni", "4c", 0.2283, 0.25, 0.4926], ["As", "4c", 0.4065, 0.25, 0.9336], ["O", "4c", 0.0574, 0.25, 0.7058], ["O", "4c", 0.4043, 0.25, 0.2781], ["O", "8d", 0.1691, 0.5284, 0.273]], "relaxed_in": "r²SCAN+U (U = 2.4 eV on Ni)", "starting_structure": "a calculated one from the Materials Project"}, "values": {"static_permittivity": 7.77, "electronic_permittivity": 3.28, "ionic_permittivity": 4.5, "refractive_index": 1.81, "principal_refractive_indices": [1.789, 1.816, 1.826], "birefringence": 0.038, "reflectance_below_the_gap": 0.083, "electronic_polarisability_Å3_per_formula_unit": 7.62, "static_permittivity_tensor": [[8.3, 0, 0], [0, 7.65, 0], [0, 0, 7.37]], "electronic_permittivity_tensor": [[3.3, 0, 0], [0, 3.2, 0], [0, 0, 3.34]], "born_charges_e": [{"site": "Li", "mean": 1.12, "tensor": [[0.98, -0.24, 0.04], [-0.17, 1.05, -0.11], [-0.06, 0.02, 1.34]]}, {"site": "Ni", "mean": 2.19, "tensor": [[2.38, 0, 0.08], [0, 2.19, 0], [0.02, 0, 2.01]]}, {"site": "As", "mean": 3.39, "tensor": [[3.48, 0, -0.08], [0, 3.34, 0], [0.24, 0, 3.36]]}, {"site": "O1", "mean": -1.67, "tensor": [[-2.37, 0, -0.1], [0, -1.3, 0], [0.07, 0, -1.35]]}, {"site": "O2", "mean": -1.64, "tensor": [[-1.43, 0, 0.27], [0, -1.21, 0], [0.25, 0, -2.28]]}, {"site": "O3", "mean": -1.7, "tensor": [[-1.52, 0.23, 0.29], [0.35, -2.04, 0.06], [0.26, 0.15, -1.53]]}], "infrared_active_frequencies_cm-1": [128, 140, 171, 192, 193, 208, 211, 224, 231, 245, 290, 291, 304, 324, 334, 352, 364, 373, 403, 405, 424, 433, 444, 448, 454, 478, 520, 532, 755, 797, 802, 815, 838, 853, 885], "permittivity_that_each_adds": [0.0, 0.03, 0.01, 0.02, 0.0, 0.31, 0.65, 0.02, 0.02, 0.0, 0.14, 0.06, 0.1, 0.25, 0.19, 0.43, 0.0, 0.8, 0.38, 0.05, 0.2, 0.0, 0.01, 0.01, 0.23, 0.0, 0.03, 0.05, 0.2, 0.07, 0.0, 0.11, 0.12, 0.0, 0.01], "other_optical_frequencies_cm-1": [94, 99, 107, 144, 147, 148, 151, 151, 152, 165, 196, 211, 215, 219, 223, 230, 238, 261, 280, 296, 296, 298, 313, 340, 352, 370, 387, 397, 398, 399, 425, 438, 445, 449, 474, 497, 529, 756, 769, 772, 785, 792, 809, 811, 841, 854], "highest_polar_longitudinal_frequency_cm-1": 908}, "ground_state": {"method": "r²SCAN+U", "program": "dft", "energy_above_hull_meV_per_atom": 5, "magnetic_order": "antiferromagnetic"}, "notes_on_the_results": {"notes": ["Of the 4.50 that the ions add to the mean permittivity, 0.80 comes from the vibration at 373 cm⁻¹ (kinetic energy 60% Li and 32% O), 0.65 from that at 211 cm⁻¹ (70% Li and 11% O) and 0.43 from that at 352 cm⁻¹ (60% O, 29% Li and 11% As). The lowest vibration that adds 0.1 or more is at 208 cm⁻¹ (54% O and 38% Ni), and adds 0.31. The polar vibrations' mean frequency, weighted by what each adds and taken over inverse squares, is 313 cm⁻¹.", "The lowest optical vibration's kinetic energy is 42% As, 28% O, 16% Li and 13% Ni, and the highest one's 78% O and 19% As.", "The structure's symmetry forbids piezoelectricity.", "For comparison, the crystal was relaxed again and calculated wholly in PBEsol, with a U of 6.2 eV on Ni. Its volume there is 0.1% larger. Its gap on the k-mesh is then 3.31 eV. That gives a mean electronic permittivity of 3.66 and a static one of 8.37, with the lowest vibration at 92 cm⁻¹. That relaxation, and any run in PBEsol with phonons or Berry phases, count in this record's times, but not in its values."]}, "run_times": {"this_property": ["r²SCAN+U finite-difference Γ-point phonons with their ground state (28 atoms, 36 k-points, spin-polarised): 20 min on 16 vCPUs (Intel Xeon).", "r²SCAN+U single point with Berry-phase polarisation, 26 runs (28 atoms, 60 k-points, spin-polarised): 17 to 65 s each on 16 vCPUs, summing to 12 min.", "HSE06 single point (28 atoms, 8 k-points, spin-polarised): 78 s on 16 vCPUs (Intel Xeon).", "HSE06 DFPT permittivity and Born charges with their ground state (28 atoms, 8 k-points, further k-points of its own for the field's response, spin-polarised): 18 min on 16 vCPUs (Intel Xeon).", "PBEsol+U single point (28 atoms, 36 k-points, spin-polarised): 29 s on 4 vCPUs (AMD EPYC).", "PBEsol+U single point (28 atoms, 144 k-points, spin-polarised): 26 s on 16 vCPUs (AMD EPYC).", "PBEsol+U relaxation (28 atoms, 36 k-points, spin-polarised, 5 steps): 18 s on 16 vCPUs (AMD EPYC).", "PBEsol+U single point with band energies, 2 runs (28 atoms, 144 k-points, spin-polarised): 25 s (bands at 11 k-points) and 45 s (bands at 73 k-points) on 16 vCPUs (AMD EPYC).", "PBEsol+U DFPT Γ-point phonons, permittivity and Born charges with their ground state (28 atoms, 36 k-points, further k-points of its own for the field's response, spin-polarised): 3.2 min on 16 vCPUs (AMD EPYC).", "Together these used 15 vCPU-hours."]}}